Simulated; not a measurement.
{"formula": "Hf2FeGe", "space_group": "P2_1/m", "property": "magnetic ordering temperature, exchange couplings and magnons", "method": {"name": "r²SCAN linear response, with a classical Monte Carlo", "program": "The DFT code and UppASD 6.0.2"}, "notes": ["The spins are turned slightly, with all the electrons free to relax, and the energy is mapped on E = −Σ J e·e over pairs of unit vectors, so a positive J favours parallel spins.", "The Curie–Weiss temperature is much rougher than an ordering temperature, and can have the wrong sign where couplings compete.", "A coupling's neighbours are the number of such pairs that an atom of its first site has, on average.", "An element's sites are numbered as they come in the structure.", "The values leave out spin–orbit coupling.", "The remaining notes are on the crystal's structure and ground state.", "r²SCAN puts the magnetic metals Cr, Fe and Co too low in energy beside many of their compounds, so one that has been made can seem unstable, most of all where that element is among its competing phases.", "r²SCAN can give a metal moments that are too large, or that the real one lacks, and can choose the wrong order."], "caution": "Some of these results are doubtful; see the notes after them.", "structure": {"cell": {"a": 5.396, "b": 3.968, "c": 7.225, "beta": 115.18}, "sites": [["Hf", "2e", 0.2012, 0.25, 0.4127], ["Hf", "2e", 0.7403, 0.25, 0.9375], ["Fe", "2e", 0.1262, 0.25, 0.7867], ["Ge", "2e", 0.6321, 0.25, 0.2876]], "relaxed_in": "r²SCAN", "starting_structure": "a guess, made by putting other elements into a structure that a learned potential had relaxed, and scaling its cell"}, "values": {"neel_temperature_K": 462, "mean_field_temperature_K": 654, "curie_weiss_temperature_K": -616, "model_keeps_the_order": true, "magnon_bandwidth_meV": 332, "fastest_magnon_speed_km_per_s": 120, "slowest_magnon_speed_km_per_s": 64, "mean_spins_with_what_they_induce_μB": {"Fe": 1.29}, "chief_couplings": [{"pair": "Fe–Fe", "distance_Å": 3.97, "neighbours": 2, "spins": "parallel", "J_meV": 7.9}, {"pair": "Fe–Fe", "distance_Å": 4.26, "neighbours": 2, "spins": "opposed", "J_meV": -25.5}, {"pair": "Fe–Fe", "distance_Å": 4.34, "neighbours": 2, "spins": "opposed", "J_meV": -33.2}, {"pair": "Fe–Fe", "distance_Å": 4.37, "neighbours": 2, "spins": "opposed", "J_meV": -15.5}, {"pair": "Fe–Fe", "distance_Å": 5.4, "neighbours": 2, "spins": "parallel", "J_meV": 5.9}, {"pair": "Fe–Fe", "distance_Å": 6.55, "neighbours": 2, "spins": "opposed", "J_meV": -7.6}]}, "ground_state": {"method": "r²SCAN", "program": "dft", "energy_above_hull_meV_per_atom": 140, "magnetic_order": "antiferromagnetic"}, "notes_on_the_results": {"notes": ["In this calculation it is a metal. The moment on Hf1 (0.21 μB) counts as induced, and not as a spin. Induced moments are by Hirshfeld's partitioning.", "All of one atom's couplings add up to: Fe +169 meV. In such a sum each counts as positive where it favours this order. The model fades them out between 12 and 24 Å, and each sum is of the faded ones, though the chief couplings are given whole. In the model, parallel spins lie 164 meV per spin above this order, with the structure held.", "In the model this order is stable against every small turn, so no spiral, canting or other order lies lower.", "The magnons are from linear spin-wave theory without anisotropy. The higher magnons would be broadened by the electrons' spin flips.", "The response is on a k-mesh of 700 points, with a smearing of 0.1 eV.", "A metal's distant couplings converge slowly. In our test on 142 metals of up to 16 atoms, by the force theorem, a k-mesh 1.5 times as fine, with the couplings faded out by 36 Å, changed the mean-field temperature by a median 1%. It changed those stiffnesses and magnon speeds that we would give as values by a median 3%, and one in ten by over 14%, and it reversed the order's stability against small turns in 9 of the metals."]}, "run_times": {"this_property": ["r²SCAN single point (8 atoms, 100 k-points, spin-polarised, light settings): 22 s on 4 vCPUs (Intel Xeon).", "r²SCAN single point with exchange couplings (8 atoms, 700 k-points, spin-polarised): 11 min on 16 vCPUs (Intel Xeon).", "UppASD, classical Heisenberg Monte Carlo temperature scan with the model's ground state and spin waves (2 spins and 820 couplings per cell, supercells of some thousands of spins): 6.4 min on 2 vCPUs (Intel Xeon).", "Together these used 3.1 vCPU-hours."]}}